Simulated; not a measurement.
{"formula": "Gd(SO4)(OH)", "space_group": "P2_1/c", "property": "Mössbauer parameters", "of": {"nucleus": "155Gd"}, "method": {"name": "r²SCAN", "program": "dft", "known_error": "In our tests its isomer shifts missed 17 measured ones by 0.02 mm/s on average, of a range of 0.7."}, "notes": ["The parameters are for atoms at rest. Velocities are for the γ ray of 86.5 keV. The coupling is eQVzz, for the ground level's tabulated quadrupole moment Q of +1270 mb (Stone, IAEA, INDC(NDS)-0833, 2021).", "The isomer shift is against a source in SmPd₃, from the density at the nucleus by a straight line that is fitted to the measured shifts of 17 sites. Thirteen of those sites are in closely related silicides, and none is in an oxide. In our tests on three metals, Vzz was 0.4 to 1.6 times the measured one.", "Spin–orbit coupling is left out, which can move the gradients at and beside Gd. In our tests it moved some heavy elements' by next to nothing, and Bi's in Bi₂Se₃ by over half.", "The gradients are those of the magnetic state, whose order, uneven filling of the orbitals or slight distortion can give a site a gradient or an asymmetry that the structure's symmetry forbids.", "Where the asymmetry is near 1, the signs and Vzz's axis say little.", "The remaining notes are on the crystal's structure and ground state.", "The gap in r²SCAN is typically 20 to 30% too narrow, by our tests.", "r²SCAN can choose the wrong magnetic order, or give one to a crystal that really has none."], "caution": "The crystal's structure or ground state is in some doubt; see the notes after the results.", "values": {"sites": {"Gd": {"isomer_shift_mm_per_s": 0.61, "quadrupole_coupling_mm_per_s": 4.28, "Vzz_1e21_V_per_m2": 9.73, "asymmetry": 0.83, "Vzz_axis": "at 57° to its shortest bond (to O)"}}}, "structure": {"cell": {"a": 4.413, "b": 12.254, "c": 6.953, "beta": 111.02}, "sites": [["Gd", "4e", 0.1639, 0.0618, 0.3014], ["H", "4e", 0.2128, 0.6541, -0.0206], ["S", "4e", 0.4119, 0.1475, 0.8917], ["O", "4e", 0.1982, 0.0687, 0.9511], ["O", "4e", 0.2353, 0.2503, 0.8268], ["O", "4e", 0.235, 0.5826, 0.0432], ["O", "4e", 0.2917, 0.6661, 0.431], ["O", "4e", 0.4808, 0.0991, 0.7176]], "relaxed_in": "r²SCAN", "starting_structure": "a measured one from the Crystallography Open Database"}, "ground_state": {"method": "r²SCAN", "program": "dft", "energy_above_hull_meV_per_atom": 0, "magnetic_order": "antiferromagnetic", "kind_of_order_is_decided_in_this_method": false}, "notes_on_the_results": {"notes": ["No hyperfine field is given, since in our tests at Eu and Gd its contact part was 3 to 8 times the whole measured field.", "The remaining notes are on the crystal's structure and ground state.", "The magnetic order is undecided, since the lowest states are too close to rank with confidence."]}, "run_times": {"this_property": ["r²SCAN single point with electric field gradients (32 atoms, 108 k-points, spin-polarised): 1.7 min on 16 vCPUs (AMD EPYC)."]}}